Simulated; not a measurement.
{"formula": "ZnWN2", "space_group": "P6_3mc", "property": "barrier to an atom's migration", "of": {"atom": "Zn", "mechanism": "interstitial", "path": "the easiest"}, "method": {"name": "r²SCAN in a supercell, on paths from nudged elastic bands in the learned potential PET-MAD", "program": "The DFT code, with UPET 0.3.1 and ASE 3.30 for the paths", "known_error": ""}, "notes": ["The barrier is the least energy, above the lowest form of one isolated interstitial, at which the hops that were found join into an endless path. The energy to make the interstitial, its binding to other defects, and zero-point motion are left out.", "The potential's own figures and the hops' lengths come from structures that the learned potential PET-MAD relaxed and DFT didn't. The potential was trained on r²SCAN.", "The search follows a limited number of forms and hops, and can miss a lower path.", "Fixed settings of the search for hops, unless a run says otherwise: BFGS relaxes the defect's forms to 0.015 eV/Å or for 150 steps, whichever comes first. Each hop is first relaxed halfway along, in up to 5 of the roomiest ways past the atoms in between. Only hops that may bear on a barrier, and a few more, get a band, by one of those ways. Another way gets one only if its middle lies below that band's top, so a lower way can be missed. A band starts with 5 to 9 images between its ends, and has springs of 1 eV/Å² and the improved tangent. FIRE moves it to 0.3 eV/Å or for 25 steps, and then, with its top image climbing and looser limits for the others, to 0.04 eV/Å or for 80 steps. A band that passes a resting place is split there. A top image that hasn't settled is then moved on its own, by BFGS. A hop is given up if its ends relax to other places, if over 0.12 eV/Å is left on its top image, or if an atom jumps over 2.2 Å between images. In a larger cell BFGS relaxes each form and saddle to 0.01 eV/Å or for 110 steps, with a saddle kept from moving along its unstable mode, or along its band if none is found. It counts as lost there if its fastest atom's distance to one of its 4 nearest neighbours changes by over 0.3 Å. Any band still running 120 minutes into the search is stopped, and so is any relaxation at 180 minutes.", "Fixed settings of the denser bands in PET-MAD: up to 12 hops that still have no saddle, and may decide the easiest path or the barrier that was asked for, get such bands from two starts, and keep the lower. Those have 7 to 35 images between their ends, whatever number the run has set, and springs of 5 eV/Å². FIRE moves them whole for up to 250 steps, and only then do their top images climb, by BFGS. They are given up 220 minutes into the search, and in this potential the search's other two limits on time are 180 minutes longer than usual.", "Fixed settings of DFT's correction of a hop: it takes up to 10 quasi-Newton steps, which start from the potential's force constants and move no atom over 0.2 Å. They end once the next is predicted to change the energy by under 0.02 eV, or 0.06 after the last that is allowed, and that change is added. A saddle whose first forces reach 0.15 eV/Å (rms) is also tested by a step off it, if any step is left.", "The values leave out spin–orbit coupling."], "caution": "Some of these results are doubtful; see the notes after them.", "structure": {"cell": {"a": 2.917, "c": 11.454}, "sites": [["Zn", "2b", "1/3", "2/3", 0], ["W", "2b", "1/3", "2/3", 0.23], ["N", "2b", "1/3", "2/3", 0.6132], ["N", "2b", "1/3", "2/3", 0.8362]], "relaxed_in": "r²SCAN", "starting_structure": "a guess, made by putting other elements into another crystal's structure, and relaxing or resizing it with learned potentials"}, "values": {"barrier_eV": 0.51, "path_crosses_the_crystal": "in the ab plane", "hops_calculated_in_DFT": [{"between": "form A and form A", "atoms_move_by_Å": [1.81, 1.81], "saddle_above_the_lowest_form_eV": 0.51}], "neighbours_of_the_atom_that_moves_farthest": {"at_the_limiting_saddle": "2 N at 1.93 Å, 2 more N at 2.29 Å and 1 W at 2.65 Å", "nearest_other_atom_there": "Zn at 2.29 Å", "nearest_N_there_had_they_not_moved": "1.86 to 1.90 Å"}, "by_the_learned_potential_alone": {"barrier_without_size_correction_eV": 0.54, "energies_along_the_limiting_hop_without_size_correction_eV": [0.0, 0.23, 0.49, 0.54, 0.5, 0.25, 0.0], "limiting_hop_bows_by_Å": 0.1}}, "ground_state": {"method": "r²SCAN", "program": "dft", "energy_above_hull_meV_per_atom": 12, "magnetic_order": "none"}, "notes_on_the_results": {"notes": ["The supercell has 72 atoms and repeats every 8.8 Å, with the crystal's lattice held. The interstitial is neutral, since the crystal comes out as a metal. If the real one has a gap, its interstitial may be charged, and have another barrier.", "As the potential relaxes it in this supercell, without DFT, the interstitial can rest in several forms. Form A is at (0.33, 0.67, 0.44), with 4 N at 1.98 to 2.07 Å, 1 W at 2.52 Å and 3 Zn at 2.30 Å. Form B, which is 0.55 eV higher, is at (0.00, 0.00, 0.41), with 3 N at 1.92 Å, 3 W at 2.68 Å and 3 Zn at 2.26 Å.", "The barrier isn't corrected for the strain between the defect and its periodic copies, which is often worth 0.1 eV. The potential's correction, from a cell of 216 atoms (14.4 Å), wasn't applied, since not every form and saddle could be followed into that cell.", "On the potential's interstitial and saddle, r²SCAN found forces of 0.18 eV/Å (rms). Relaxing them in r²SCAN moved atoms by up to 0.04 Å. That took 1 step for the interstitial and 1 step for the saddle.", "Of 40 candidate hops, the potential has a finished band for 21. The search dropped 5 of the 40 beforehand, for lying over about 5 eV halfway or for sliding to another resting place. With no correction for the cell's size, it has the limiting hop's top at 0.54 eV. The lowest hops that this calculation left to the potential are one from form A to form B, in which 2 atoms move together, by 2.00 and 1.81 Å, with its top at 0.82 eV; one from form B to form B, in which 2 atoms move together, by 2.00 and 2.00 Å, at 0.82 eV; one from form A to form B, in which 2 atoms move, but not in step, by 3.54 and 1.81 Å, at 0.93 eV. Those with no finished band include one from form B to form B, in which 2 atoms move, by 5.73 and 3.54 Å, whose roughly relaxed middle lies at 0.57 eV.", "No barrier is given for all three directions, since one candidate hop's saddle wasn't reached or wasn't sought, and the learned potential's rough energy halfway along it, 0.41 eV in this supercell, leaves open that this hop gives a lower path, once 0.31 eV is allowed for that energy's error.", "In the supercell the potential has 0.54 eV for the saddle that limits its own easiest path, and on the same structures, with no atom moved, a second potential, PET-OMat, has 0.44 eV.", "The remaining notes are on the crystal's structure and ground state.", "The ground state's bands, in r²SCAN, touch or overlap only slightly, and that functional can close a real gap."]}, "run_times": {"this_property": ["The learned potential PET-MAD, relaxations and nudged elastic bands for an interstitial's hops, then single points of the smaller cell in PET-OMat (73 atoms, at least 21 paths, minima and saddles relaxed again with 217 atoms): 4.2 h on 16 vCPUs (AMD EPYC).", "The learned potential PET-MAD, finite-difference Hessian to precondition DFT's steps, 2 runs (73 atoms): 92 to 94 s each on 4 vCPUs (AMD EPYC).", "r²SCAN single point, 5 runs (73 atoms, 100 k-points): 46 s to 2.4 min each on 16 vCPUs (AMD EPYC), summing to 7.5 min.", "Together these used 69 vCPU-hours."]}}